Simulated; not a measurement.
{"formula": "HgGe2I4", "space_group": "R-3m", "property": "refractive index and optical absorption", "method": {"name": "r²SCAN+rVV10 by independent particles, moved to HSE06's gap, without excitons, local fields, phonons or spin–orbit coupling", "program": "dft", "known_error": "In our tests on 54 crystals with direct gaps over 1.2 eV, it missed the refractive index measured below the gap by 3% on average, while Abbe numbers were about a quarter too high, and absorption near the edge was often only half the measured."}, "notes": ["Local fields would lower the index and the absorption most for light polarised perpendicular to its layers. In our tests on four layered semiconductors, that index less the one within the layers was 0.2 to 0.6 too high, so a large birefringence may be half the real one, and a small one many times too small or of the wrong sign. If p, d or f levels of Hg and I form a band edge, spin–orbit coupling mixes them, which can brighten a weak or forbidden transition, though not one that parity forbids, and can shrink the spread between polarisations.", "The onsets share the error of HSE06's gap. In our tests on 31 oxides and halides of Zn, Cd, Ga, In, Ge, Sn or Sb, HSE06's gap was nearly always narrower than the measured one, by 0.55 eV on average.", "Coordinates of k are in the reciprocal axes of the conventional cell.", "The remaining notes are on the crystal's structure and ground state.", "The gap of a halide in r²SCAN+rVV10 is typically 25 to 35% too narrow, by our tests.", "With spin–orbit coupling a gap in r²SCAN+rVV10 is usually too narrow, so it needn't be nearer the real one than the gap without."], "caution": "Some of these results are doubtful; see the notes after them.", "structure": {"cell": {"a": 4.196, "c": 49.225}, "sites": [["Hg", "3a", 0, 0, 0], ["Ge", "6c", 0, 0, 0.4297], ["I", "6c", 0, 0, 0.1321], ["I", "6c", 0, 0, 0.2728]], "relaxed_in": "r²SCAN+rVV10", "starting_structure": "a calculated one from the Alexandria database"}, "values": {"refractive_index_at_long_wavelengths": 2.8, "electronic_permittivity": 7.85, "refractive_index_at_589_nm": 3.17, "refractive_index_at_589_nm_by_polarisation": {"across c": 3.2, "along c": 3.1}, "birefringence_at_long_wavelengths": 0.053, "birefringence_at_589_nm": 0.102, "abbe_number": null, "onset_of_direct_absorption_at_1_per_μm_eV": 2.62, "onset_above_band_gap_eV": 0.2, "onset_of_direct_absorption_at_10_per_μm_eV": 2.92, "direct_absorption_at_589_nm_per_μm": 0, "efficiency_of_an_ideal_solar_cell_0.5_μm_thick_by_direct_absorption_percent": 10.6}, "ground_state": {"method": "r²SCAN+rVV10", "program": "dft", "energy_above_hull_meV_per_atom": 65, "magnetic_order": "none"}, "notes_on_the_results": {"notes": ["Every transition is moved up by 0.35 eV, which makes the least direct gap 2.42 eV, as in HSE06. That is also its band gap.", "The transition across r²SCAN+rVV10's least direct gap, at the zone-boundary point k = (0, 0, 1.5), is weak: its Kane energy 2|p|²/m is 0.92 eV, as a mean over polarisations (0.00 across c and 2.8 along c). The first transition at that point whose mean Kane energy is 1 eV or more lies 0.46 eV higher.", "Some polarisation reaches 1 per μm at 2.47 eV, and at 2.69 eV all of them do, a spread of 0.21 eV. By axis, it is first reached at 2.69 eV across c and 2.47 eV along c.", "Up to 9 eV, the mean ε₂, smoothed by 0.1 eV, has peaks of 16 at 3.9 eV and 2.8 at 7.1 eV.", "The mean index rises by 0.4213 from 656 to 486 nm, for an Abbe number of 5.2, which doesn't count, since the crystal absorbs at or near those wavelengths.", "Sunlight (AM1.5G) offers 7.3 mA/cm² above the band gap of 2.42 eV, of which a film 500 nm thick on a mirror, with no reflection at its front, absorbs 5.5. With only the radiative loss of a perfect absorber with that gap, a film's efficiency would be 10.6%.", "Spin–orbit coupling, which is left out, narrows the least direct gap by 0.15 eV, and may move the onsets by as much."]}, "run_times": {"this_property": ["HSE06 single point with band energies (7 atoms, 49 k-points, bands at 4 k-points): 24 s on 16 vCPUs (AMD EPYC).", "r²SCAN+rVV10 single point with independent-particle optics (7 atoms, 100 k-points, 101 bands, k·p interpolation between the k-points): 59 s on 4 vCPUs (Intel Xeon).", "r²SCAN+rVV10 single point with independent-particle optics (7 atoms, 100 k-points, 1 k-point for the optics, 15 empty bands): 40 s on 4 vCPUs (Intel Xeon).", "Together these used 13 vCPU-minutes."]}}